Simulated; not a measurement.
{"formula": "Np2Sb", "space_group": "P6_3/mmc", "property": "relaxed structure and formation energy", "method": {"name": "r²SCAN", "program": "dft", "known_error": "On compounds of Pa to Cm in our tests, with or without rVV10, it missed over 50 measured formation enthalpies by 0.07 to 0.08 eV per atom and 147 volumes by 2.2% on average."}, "notes": ["A learned potential took the relaxation's first steps, and DFT finished it. No distortion of lower symmetry was looked for, except any that an order of spins or orbitals brings, so the crystal may be unstable against one.", "The values with spin–orbit coupling rest on a further run, with no atom moved and the spins started along c. All the others leave it out. With Pa to Cm we haven't tested the coupling's effect on the formation energy against measurement, and it can differ much between functionals and between programs.", "The hull is built from a list of measured and predicted phases of these elements, in the same method. Most of those were relaxed by a learned potential and then loosely by DFT, which in a few left the potential's cell as it was.", "In our tests the cohesive energies of Th to Cm missed by up to 1 eV per atom.", "The states at the Fermi level are averaged over about 0.1 eV.", "The formation energy is relative to α-Np and rhombohedral Sb.", "A partly filled 5f shell has several states in r²SCAN, and a calculation can end in one that is up to 0.1 eV per atom above the lowest, with another gap and another ranking of the magnetic orders. In our tests, r²SCAN's volumes for metals with moments on uranium, plutonium or americium ran from 6% too small to 15% too large.", "The moments on neptunium are the spins alone, without the orbital moment, which opposes the spin and is usually as large or larger. The real moments on neptunium, and their order, may be quite different, and in many such metals they vanish.", "Neptunium has no stable isotope, so this crystal is radioactive.", "DFT can miss strong correlation in the 5f bands of neptunium, so the real states at the Fermi level may be quite different."], "caution": "Some of these results are doubtful; see the notes after them.", "values": {"formation_energy_eV_per_atom": -0.368, "energy_above_hull_meV_per_atom": 372, "cohesive_energy_eV_per_atom": 4.12, "band_gap_eV": 0.0, "states_at_fermi_level_per_eV_per_atom": 1.47, "unenhanced_sommerfeld_coefficient_mJ_per_K2_per_mol_of_atoms": 3.47, "density_g_per_cm3": 14.98, "volume_Å3_per_atom": 22.02, "magnetic_order": "antiferromagnetic", "kind_of_order_is_decided_in_this_method": true, "net_moment_μB_per_formula_unit": 0.0, "formation_energy_with_spin_orbit_eV_per_atom": -0.358, "band_gap_with_spin_orbit_eV": 0.0, "states_at_fermi_level_with_spin_orbit_per_eV_per_atom": 1.93, "dimensions_of_bonding": 3, "is_polar": false, "nearest_neighbours_Å": {"Np–Np": 2.44, "Np–Sb": 3.1}, "neighbours": {"Np": "9 Np (3 at 2.44 and 6 at 3.59 Å) and 3 Sb at 3.10 Å", "Sb": "6 Np at 3.10 Å [distorted trigonal prism]"}, "shortest_distances_of_other_pairs_Å": {"Sb–Sb": 3.59}, "lowest_mixture_of_other_formulas": [{"formula": "Np4Sb3", "space_group": "I-43d", "share_of_atoms": 0.778, "formation_energy_eV_per_atom": -0.951, "structure_is_by_analogy": true}, {"formula": "Np", "share_of_atoms": 0.222}], "energy_above_that_mixture_meV_per_atom": 372}, "structure": {"cell": {"a": 3.593, "c": 11.816}, "sites": [["Np", "4f", "1/3", "2/3", 0.0545], ["Sb", "2b", 0, 0, 0.25]], "relaxed_in": "r²SCAN", "before_relaxation": {"source": "a guess, made by putting other elements into another crystal's structure, and relaxing or resizing it with learned potentials", "space_group": "P6_3/mmc", "cell": {"a": 3.614, "c": 11.874}, "sites": [["Np", "4f", "1/3", "2/3", 0.0559], ["Sb", "2b", 0, 0, 0.25]]}}, "notes_on_the_results": {"notes": ["Another structure of this formula, one built by analogy in space group C2/m, lies 284 meV per atom below the crystal. That structure has a formation energy of −0.651 eV per atom and 29.3 Å³ per atom, and is listed with 6 atoms in its primitive cell. On its own mesh of k-points, that structure's gap is zero in r²SCAN (a full calculation may find another magnetic order, and a gap that differs by about 1 eV).", "The relaxed crystal is itself among the listed phases, one built by analogy with a form of Np₂Te.", "Only some starts reach its moments, and DFT often gives such a metal moments that the real one lacks, so this one's may not be real.", "Spin–orbit coupling's change in the states at the Fermi level is so large that it may come from a sharp peak in the density of states, and is then unreliable.", "The moments vanish in a run with spin–orbit coupling, so the magnetic order that is given may exist only without it."]}, "run_times": {"relaxation_and_ground_state": ["The learned potential PET-OMat, first guess at the structure, which DFT may not use (6 atoms): 10 s on 4 vCPUs (AMD EPYC).", "r²SCAN single point, 14 runs (6 atoms): from 21 s (484 k-points, light settings) to 5.2 min (980 k-points, spin-polarised) on 4 vCPUs (Intel Xeon), summing to 31 min.", "r²SCAN single point, 13 runs (spin-polarised, light settings): from 46 s (6 atoms, 484 k-points) to 12 min (12 atoms, 288 k-points) on 16 vCPUs, summing to 47 min.", "r²SCAN relaxation, 5 runs (6 atoms, 484 k-points, spin-polarised, 7 steps): 39 s to 2.5 min each on 16 vCPUs, summing to 8.1 min.", "r²SCAN single point with band energies (6 atoms, 980 k-points, bands at 148 k-points, spin-polarised): 1.7 min on 16 vCPUs (Intel Xeon).", "r²SCAN single point with density of states (6 atoms, 192 k-points, 1,536-point k-mesh for the density of states, spin-polarised): 2.4 min on 4 vCPUs (Intel Xeon).", "r²SCAN+SOC single point with density of states, 3 runs (6 atoms, 192 k-points, 1,536-point k-mesh for the density of states): 1.9 to 10 min each on 16 vCPUs, summing to 17 min.", "Together these used 22 vCPU-hours."]}}